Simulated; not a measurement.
{"formula": "CsSnI3", "space_group": "Pnma", "property": "relaxed structure and ground state", "method": {"name": "optB88-vdW", "program": "VASP 6.6.1", "in_general": "The crystal is relaxed with density functional theory in VASP, a plane-wave PAW code, using optB88-vdW, a nonlocal van der Waals functional, with spin. DFT starts from a learned potential's guess (PET-MAD or PET-OMat) where that lies near the starting structure, and from the starting structure too where the guess goes far. A few collinear magnetic orders are tried wherever a moment survives, and the relaxation keeps the starting symmetry unless such an order lowers it. All this is at 0 K, for perfectly ordered crystals, without zero-point energy, spin–orbit coupling or a Hubbard U. VASP gives the energies, forces and stresses, and our own optimiser moves the atoms and the cell, with the stress corrected for the finite cutoff.", "caveats": ["Spin–orbit coupling, which is left out, may narrow this gap. In our tests on 207 iodides, pooled over methods from PBE and r²SCAN to hybrids and G₀W₀, it took 0.2 eV off the gap in the median, and up to 0.5.", "Two forms have this group. This is the black perovskite, and the yellow form is calculated apart."]}, "structure": {"cell": {"a": 8.973, "b": 12.41, "c": 8.288}, "sites": [["Cs", "4c", 0.0839, 0.25, 0.5352], ["Sn", "4a", 0, 0, 0], ["I", "4c", 0.0007, 0.25, 0.0748], ["I", "8d", 0.193, 0.5361, 0.3161]], "relaxed_in": "optB88-vdW", "starting_structure": "a calculated one from the Materials Project", "before_relaxation": {"space_group": "Pnma", "cell": {"a": 8.678, "b": 12.624, "c": 8.73}, "sites": [["Cs", "4c", 0.005, 0.25, 0.4906], ["Sn", "4a", 0, 0, 0], ["I", "4c", 0.0004, 0.25, 0.0198], ["I", "8d", 0.2024, 0.5083, 0.2972]]}}, "values": {"volume_Å3_per_atom": 46.15, "density_g_per_cm3": 4.55, "formation_energy_eV_per_atom": -1.005, "band_gap_eV": 0.98, "least_direct_gap_eV": 0.98, "magnetic_order": "none"}, "notes_on_the_results": {"notes": ["Relaxed CsSnI₃: space group Pnma, 20 atoms in the primitive cell, 46.15 Å³ per atom, 4.55 g/cm³", "Neighbours: Cs has 9 I at 3.84 to 4.53 Å [1 more I at 5.31 Å]. Sn has 6 I (2 at 3.16, 2 at 3.17 and 2 at 3.18 Å) [SnI₆ octahedron, angles 87 to 93°]. I1 has 2 Sn at 3.16 Å (157° apart) and 3 Cs (1 at 3.85, 1 at 3.89 and 1 at 4.53 Å). I2 has 2 Sn at 3.17 and 3.18 Å (148° apart) and 3 Cs (1 at 3.84, 1 at 4.06 and 1 at 4.11 Å).", "DFT ends in this structure both from the starting structure and from a learned potential's guess.", "Formation energy: −1.005 eV per atom, from bcc Cs (space group Im-3m), grey Sn (space group Fd-3m) and solid I₂ (space group Cmce).", "Magnetism: no moments survive from a start with parallel spins.", "Band gap (optB88-vdW): 0.98 eV, direct, at Γ. Spin–orbit coupling, which is left out, may narrow this gap. In our tests on 207 iodides, pooled over methods from PBE and r²SCAN to hybrids and G₀W₀, it took 0.2 eV off the gap in the median, and up to 0.5."]}, "run_times": {"this_calculation": ["VASP, optB88-vdW single point, 2 runs (20 atoms, 8 k-points, spin-polarised, light settings): 93 s to 2.1 min each on 32 vCPUs (AMD EPYC).", "The learned potential PET-OMat, finite-difference Hessian to precondition DFT's relaxation, 3 runs (20 atoms): 9 to 10 s each on 4 vCPUs, summing to 28 s.", "VASP, optB88-vdW relaxation, 3 runs (20 atoms): from 6.7 min (24 k-points, 3 steps) to 25 min (8 k-points, 13 steps) on 32 vCPUs, summing to 52 min.", "VASP, optB88-vdW single point with band energies (20 atoms, 24 k-points, bands at 92 k-points): 12 min on 32 vCPUs (AMD EPYC).", "Together these used 36 vCPU-hours."]}}